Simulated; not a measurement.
{"step": "RuO(CH2CHCHCH2)* → Ru(CH2CHCHCH2)* + O*", "face": "Ru(10-11)", "about": "Part of a network of reactions for the thermal atomic layer deposition of Ru on itself. The slab was cut from the crystal at rev-vdW-DF2's lattice (a = 2.711, c = 4.276 Å), and is 6.5 Å thick, with its lowest 50% of atoms held. In rev-vdW-DF2 its surface energy is 10% above that of the lowest face that was tried, (0001). In rev-vdW-DF2's tests of this slab with Cl, CO and an adatom, a finer k-mesh than the energies' moved an energy of adsorption by up to 0.02 eV (1.0%), a wider cell (where the site was the same) by 0.008 eV (0.4%), and more held layers by 0.09 eV (4.8%), where the percentages are of those energies' mean size.", "method": "Plane-wave PAW DFT in our DFT code. rev-vdW-DF2 made the structures and vibrations, from starts that learned potentials proposed, and r²SCAN+rVV10, optB88-vdW and RPBE are single points on those structures. optB88-vdW is close kin to rev-vdW-DF2, so their agreement shows little, and RPBE has no dispersion, so it binds large fragments too weakly. A star marks what is adsorbed. Each fragment is alone in its cell on a clean face, where a film that grows is crowded and rough. Energies are electronic, with no zero-point energy unless they say so. The slab is Ru56, with its lowest 28 atoms held, in a cell of 0.93 nm² by 25 Å, with a dipole correction. Its k-mesh is 2×2 shifted for structures and 3×3 for energies, which are extrapolated from a Gaussian smearing of 0.2 eV. Each energy had a search for lower electronic states. rev-vdW-DF2's also tested for a magnet, and the other methods have spin only where it found one. Wavenumbers are with the slab held still, so by the reduced mass the stretch of a bond to one of its atoms is too low, by up to about half where that atom is much the lighter. Reactants and products are each at their lowest found, and apart, from runs that aren't among those timed here. Atoms count as bonded within 1.22 times the sum of their covalent radii plus 0.1 Å, and hollows of different stacking aren't told apart.", "search": "The learned potential PET-MAD began 18 scans and 40 guesses with the bonds half made, and refined the lowest, which it also tried at 24 other places. Another learned potential climbed from 32 copies of the lowest tops. DFT tried 4 of the lowest paths, and a lower one may exist. Moves between sites and conformers are taken to be faster than the step. One calculator jumped between all these structures, which is the likely cause of any warning on its trajectory's energy.", "known_errors": ["Against 15 barriers of small molecules on Ru, Rh, Ir and NiAl, derived from measurements (three are those of functionals that match molecular beams, one of them RPBE), the mean absolute error was 0.41 eV (46% of the mean size) in rev-vdW-DF2, 0.50 (55%) in r²SCAN+rVV10, 0.35 (39%) in optB88-vdW and 0.16 (18%) in RPBE. On average rev-vdW-DF2 put the 7 from the gas 0.56 eV (77%) too low, the 5 splittings on the surface 0.29 eV (31%) too low and the 3 recombinations 0.28 eV (22%) too high. In rev-vdW-DF2, 29 differences between them of over 0.2 eV (0.87 on average) were 58% off, and 86% had the right sign. So rev-vdW-DF2 missed our pass mark (0.2 eV and 25%, with differences under 50% off and 85% right in sign). RPBE met it. Trends between faces are barely tested. No measured case had a halogen, a precursor or a large ligand, or was on Mo or a silicide.", "In all 26 whole reactions that were checked against tabulated enthalpies (of metal halides, carbonyls and RuO₄), all four methods put the way from the gaseous precursor to the film too far uphill, by a mean 1.6 to 1.9 eV a molecule (47% to 57% of the mean size). Their spread doesn't show this error, and how it's shared among the steps is unknown.", "A random 162 steps were searched again on PET-MAD alone, about three times as hard and from another seed. In rev-vdW-DF2 its top was over 0.1 eV lower (about 14% of a typical barrier) in 24, and that much higher in 11. Only 10 of the lower ones were converged saddles that lead to the products, and those were at most 0.5 eV lower.", "As a test of the program alone, VASP made r²SCAN+rVV10 single points on the same structures for 1099 steps of smaller fragments without spin. Its barriers differed from our DFT code's by a mean 0.004 eV (0.6% of their mean size), and by at most 0.03."], "outcome": "The top is a saddle that was converged on DFT's forces, with a negative curvature along its mode. DFT relaxations from its two sides gave the structures before and after it. Those could stop at 0.05 eV/Å, so either may be a shelf and no true minimum.", "top_above_the_reactants_eV": {"r²SCAN+rVV10": 0.5, "optB88-vdW": 0.34, "RPBE": 0.15}, "reaction_energy_eV": {"rev-vdW-DF2": -0.13, "r²SCAN+rVV10": -0.08, "optB88-vdW": -0.19, "RPBE": -0.37, "range": "0.29 eV, 151% of their mean size (0.11 eV without RPBE)", "signs": "agree"}, "rates": {"about": "By transition-state theory, at kT/h over the highest in free energy of the top and the two sides, with no tunnelling, diffusion or count of equivalent paths. Where two fragments meet, a constant is per site, and is to be multiplied by both coverages. The adsorbate's atoms vibrate harmonically on a rigid slab, with imaginary modes and those under 50 cm⁻¹ raised to that, which understates the entropy of what is loosely bound.", "°C": [200, 300, 400], "forward": {"rev-vdW-DF2_zero_point_change_to_the_top_eV": 0.04, "rev-vdW-DF2_prefactor_over_the_top_at_300_°C_per_s": "1.4e+13", "log10_rate_constant_per_s": {"rev-vdW-DF2": [8.2, 9.1, 9.8], "r²SCAN+rVV10": [7.3, 8.4, 9.1], "optB88-vdW": [9.0, 9.8, 10.3], "RPBE": [11.0, 11.4, 11.7], "range": [3.7, 3.0, 2.6], "range_without_RPBE": [1.7, 1.4, 1.2]}}, "backward": {"rev-vdW-DF2_zero_point_change_to_the_top_eV": -0.01, "rev-vdW-DF2_prefactor_over_the_top_at_300_°C_per_s": "5.7e+12", "log10_rate_constant_per_s": {"rev-vdW-DF2": [7.1, 8.1, 8.8], "r²SCAN+rVV10": [6.6, 7.7, 8.5], "optB88-vdW": [7.2, 8.2, 8.9], "RPBE": [7.3, 8.3, 9.0], "range": [0.7, 0.6, 0.5], "range_without_RPBE": [0.6, 0.5, 0.4]}}}, "in_rev-vdW-DF2": {"apart": {"RuO(CH2CHCHCH2)*": "Ru to 5 Ru; C to 2 Ru; C to 1 Ru (×2); O to 2 Ru", "Ru(CH2CHCHCH2)*": "Ru to 4 Ru; C to 2 Ru; C to 1 Ru", "O*": "O to 3 Ru"}, "along_the_path": {"before": {"eV_against_the_top_on_the_structures_mesh": -0.03, "parting_Ru1–O12_Å": 2.11, "bonded": "Ru to 4 Ru; C to 1 Ru (×3); O to 2 Ru"}, "top": {"eV_against_the_top_on_the_structures_mesh": 0.0, "parting_Ru1–O12_Å": 2.35, "bonded": "Ru to 4 Ru; C to 1 Ru (×3); O to 2 Ru"}, "after": {"eV_against_the_top_on_the_structures_mesh": -0.28, "parting_Ru1–O12_Å": 3.13, "bonded": "Ru to 4 Ru; C to 1 Ru (×3); O to 3 Ru"}}, "at_the_top": {"bonds_to_the_slab_Å": {"Ru1–Ru(s)": [2.45, 2.45, 2.6, 2.62], "C5–Ru(s)": [2.49], "C7–Ru(s)": [2.3], "C9–Ru(s)": [2.18], "O12–Ru(s)": [1.99, 2.02]}, "own_bonds_Å": {"Ru1–C2": 2.07, "Ru1–C5": 2.3, "C2–C5": 1.46, "C5–C7": 1.48, "C7–C9": 1.42, "Ru1–O12": 2.35}, "bader_charge_e": -0.88, "bader_charges_e": {"Ru1": 0.33, "C2": -0.17, "C5": -0.15, "C7": -0.1, "C9": -0.14, "O12": -0.88}, "work_function_eV": {"clean": 5.2, "with_it": 4.45}, "d_band_centre_of_the_bonded_atoms_when_clean_eV": -1.38, "largest_move_of_a_slab_atom_Å": 0.13, "wavenumbers_cm-1": "141i 65 94 110 140 175 198 247 263 311 362 437 486 511 525 641 683 821 834 872 887 911 982 1114 1151 1171 1253 1368 1395 1428 2979 2992 2998 3008 3062 3079", "structure_Å": "Ru1 0.00 0.00 1.50; C2 -0.28 0.92 3.34; H3 -0.72 0.20 4.05; H4 0.63 1.42 3.69; C5 -1.20 1.68 2.51; H6 -2.27 1.45 2.64; C7 -0.90 3.09 2.18; H8 0.15 3.37 2.30; C9 -1.88 4.13 2.27; H10 -1.55 5.12 2.61; H11 -2.90 3.87 2.56; O12 2.09 -1.07 1.40; Ru(s) 1.11 -1.55 -0.27; Ru(s) 1.11 1.24 -0.29; Ru(s) -1.54 1.27 0.08; Ru(s) -1.53 -1.56 0.06; Ru(s) -1.53 3.92 0.13; Ru(s) 3.31 -0.18 0.06"}}, "run_times": ["a search for a fragment's poses with the learned potential PET-MAD (68 atoms): 565 s on 16 vCPUs (AMD EPYC).", "a search for a step's saddles with the learned potential PET-MAD (68 atoms): 449 s on 16 vCPUs (AMD EPYC).", "rev-vdW-DF2 search for a saddle and its ends in our DFT code, with the learned potential PET-MAD choosing the steps, 2 runs (68 atoms): 366 to 2,202 s each on 16 vCPUs (AMD EPYC, Intel Xeon).", "rev-vdW-DF2 relaxation of a slab in our DFT code (56 atoms): 27 s on 16 vCPUs (AMD EPYC).", "rev-vdW-DF2 single point on a slab in our DFT code, with a search for lower electronic states, 3 runs (56 to 68 atoms): 19 to 560 s each on 16 vCPUs (AMD EPYC, Intel Xeon).", "r²SCAN+rVV10 single point on a slab in our DFT code, with a search for lower electronic states, 2 runs (56 to 68 atoms): 107 to 156 s each on 16 vCPUs (AMD EPYC).", "optB88-vdW single point on a slab in our DFT code, with a search for lower electronic states, 2 runs (56 to 68 atoms): 56 to 68 s each on 16 vCPUs (AMD EPYC, Intel Xeon).", "RPBE single point on a slab in our DFT code, with a search for lower electronic states, 2 runs (56 to 68 atoms): 29 to 57 s each on 16 vCPUs (AMD EPYC).", "searches for saddles and their ends with a learned potential, and not DFT (68 atoms): 25 s on one shared H100.", "rev-vdW-DF2 force constants of an adsorbate by finite differences in our DFT code, 2 runs (68 atoms): 636 to 1,505 s each on 16 vCPUs (AMD EPYC, Intel Xeon)."]}